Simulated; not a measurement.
{"formula": "Mg2SbN3", "space_group": "Cmc2_1", "property": "surface energy and band edges", "of": {"face": "(0 1 0)", "termination": "Mg2SbN3, with Mg2SbN3 at 0.98 Å beneath it as cut"}, "method": {"name": "r²SCAN on a slab, with HSE06 for the band edges that are marked so", "program": "dft", "known_error": "In our tests on ten faces, ionisation energies were on average 0.4 eV off in HSE06 and 0.8 in r²SCAN, and up to 1.1 and 1.7 too low (MgO), and seven faces' affinities 0.3 and 0.4 eV off on average, and up to 0.9 and 1.2; the surface energy is untested."}, "notes": ["The band edges are the crystal's own, and leave out the face's states in the gap.", "The cut breaks 7.3 Mg–N (2.07 Å) and 3.6 Sb–N (2.04 Å) bonds per nm², for the two new faces together.", "The slab is bare and stoichiometric. A learned potential (PET-OMat) chose its cut and starting positions, from which r²SCAN relaxed it, with its middle held. A reconstruction may have been missed.", "The values leave out spin–orbit coupling.", "The remaining notes are on the crystal's structure and ground state.", "The gap in r²SCAN is typically 20 to 30% too narrow, by our tests."], "structure": {"cell": {"a": 10.257, "b": 5.897, "c": 5.357}, "sites": [["Mg", "8b", 0.1703, 0.1622, 0], ["Sb", "4a", 0, 0.3244, 0.4942], ["N", "4a", 0, 0.347, 0.8752], ["N", "8b", 0.1606, 0.1745, 0.3893]], "relaxed_in": "r²SCAN", "starting_structure": "a calculated one from the Materials Project", "slab": {"atoms": 72, "thickness_A": 17.7, "surface_cell": {"a": 5.36, "b": 10.26, "gamma": 90.0}}}, "values": {"surface_energy_J_per_m2": 1.53, "ionisation_energy_eV": 5.43, "electron_affinity_eV": 3.45, "ionisation_energy_hse06_eV": 5.86, "electron_affinity_hse06_eV": 3.16, "gap_at_face_eV": 1.3, "filled_surface_states_above_valence_top_eV": 0.24, "empty_surface_states_below_conduction_bottom_eV": 0.44, "tensile_surface_stress_averaged_over_directions_N_per_m": -1.0, "outer_atoms_move_out_from_slab_middle_A": {"Sb": -0.23, "N": -0.06, "Mg": -0.22}}, "ground_state": {"method": "r²SCAN", "program": "dft", "energy_above_hull_meV_per_atom": 0, "magnetic_order": "none"}, "notes_on_the_results": {"notes": ["The remaining notes are on the crystal's structure and ground state.", "An estimate puts this formula's other structure higher. It rests on a stored DFT result in the DFT code's r²SCAN+rVV10, shifted by a fit to the scale of the DFT code's r²SCAN. Only the shift depends on a structure that a learned potential relaxed."]}, "run_times": {"this_property": ["The learned potential PET-OMat, first guess at the structure, which DFT may not use (12 atoms): 8 s on 4 vCPUs (AMD EPYC).", "The learned potential PET-OMat, screening and relaxations of candidate slabs, 4 runs (at most 128 atoms): from 61 s (1 face) to 8.0 min (12 faces) on 16 vCPUs (AMD EPYC), summing to 12 min.", "r²SCAN relaxation in a fixed cell, 3 runs (cell with vacuum): from 22 s (24 atoms, 9 k-points, 4 steps) to 78 s (48 atoms, 6 k-points, 5 steps) on 4 vCPUs, summing to 2.5 min.", "r²SCAN relaxation in a fixed cell, 3 runs (cell with vacuum, 4 steps): from 14 s (36 atoms, 9 k-points) to 27 s (72 atoms, 6 k-points) on 16 vCPUs (AMD EPYC), summing to 57 s.", "r²SCAN single point, 12 runs: from 7 s (12 atoms, 72 k-points) to 68 s (48 atoms, 8 k-points, cell with vacuum) on 4 vCPUs, summing to 5.0 min.", "r²SCAN single point, 4 runs (cell with vacuum): from 15 s (36 atoms, 16 k-points) to 69 s (36 atoms, 100 k-points) on 16 vCPUs (AMD EPYC), summing to 2.3 min.", "r²SCAN single point with band energies, 3 runs (cell with vacuum): from 35 s (36 atoms, 16 k-points, bands at 28 k-points) to 74 s (72 atoms, 8 k-points, bands at 18 k-points) on 16 vCPUs (AMD EPYC), summing to 2.8 min.", "r²SCAN single point with band energies, 2 runs (12 atoms, bands at 1 k-point): 8 s (64 k-points) and 8 s (48 k-points) on 4 vCPUs (AMD EPYC).", "HSE06 single point with band energies (12 atoms, 64 k-points, bands at 2 k-points): 18 s on 16 vCPUs (AMD EPYC).", "HSE06 single point, 3 runs (cell with vacuum): from 84 s (24 atoms, 9 k-points) to 9.2 min (48 atoms, 6 k-points) on 16 vCPUs (AMD EPYC), summing to 13 min.", "Together these used 8.9 vCPU-hours.", "These runs were for 4 cuts of its faces together."]}}